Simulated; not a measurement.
{"formula": "BaAgScSe3", "space_group": "P2_1/m", "property": "band gap under pressure", "method": {"name": "r²SCAN+rVV10, from cells of slightly less and more volume with the shape and atoms relaxed, at 0 K", "program": "dft", "known_error": "In our tests of r²SCAN on nine mostly stiff crystals without moments, the gap's dE/d ln V was on average 1.0 eV from the measured one and its dE/dP 7 meV per GPa, though a soft crystal's error per GPa can be many times that."}, "notes": ["The remaining notes are on the crystal's structure and ground state.", "r²SCAN+rVV10 puts Cu's and Ag's filled d levels too high, so such a compound's gap is typically 0.6 to 1.1 eV too narrow, and can close."], "caution": "Some of these results are doubtful; see the notes after them.", "values": {"gap_slope_with_pressure_meV_per_GPa": -21.5, "gap_slope_with_log_volume_eV": 1.03, "least_direct_gap_slope_with_log_volume_eV": 0.5, "hydrostatic_bulk_modulus_GPa": 48.1}, "structure": {"cell": {"a": 8.223, "b": 4.133, "c": 9.457, "beta": 107.6}, "sites": [["Ag", "2e", 0.0871, 0.25, 0.0933], ["Ba", "2e", 0.2249, 0.25, 0.7607], ["Sc", "2e", 0.6813, 0.25, 0.6533], ["Se", "2e", 0.1038, 0.25, 0.3732], ["Se", "2e", 0.544, 0.25, 0.3568], ["Se", "2e", 0.7278, 0.25, 0.9533]], "relaxed_in": "r²SCAN+rVV10", "starting_structure": "a calculated one from the Alexandria database"}, "ground_state": {"method": "r²SCAN+rVV10", "program": "dft", "energy_above_hull_meV_per_atom": 0, "band_gap_eV": 0.89, "magnetic_order": "none"}, "notes_on_the_results": {"notes": ["With 2% less and more volume (steps of 0.02 in ln V), and the shape and atoms relaxed, the pressure changes by +1.01 and −0.92 GPa, which is a bulk modulus of 48.1 GPa. Each 1% of volume changes a by 0.62%, b by 0.22% and c by 0.14%, and the angles too.", "The r²SCAN+rVV10 gap changes by −21 meV when squeezed and by +20 meV when stretched, so dE/d ln V is 1.03 eV and dE/dP is −21.5 meV per GPa.", "The least direct gap changes by −11 meV when squeezed and by +9 meV when stretched, so its dE/d ln V is 0.50 eV and its dE/dP is −10.4 meV per GPa.", "A slope of under 1 eV in the volume is within the method's error, so even its sign is unsure."]}, "run_times": {"this_property": ["r²SCAN+rVV10 relaxation in a fixed cell, 7 runs (12 atoms, 120 k-points): from 14 s (1 step) to 33 s (6 steps) on 16 vCPUs, summing to 2.3 min.", "r²SCAN+rVV10 single point with band energies, 3 runs (12 atoms, 80 k-points, bands at 57 k-points): 9 to 16 s each on 16 vCPUs (AMD EPYC), summing to 39 s.", "Together these used 47 vCPU-minutes."]}}